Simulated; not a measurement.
{"formula": "Na2PuSnS4", "space_group": "P2/m", "property": "orbital make-up of the electronic states", "method": {"name": "r²SCAN, with Löwdin's projections of the states", "program": "our DFT code", "known_error": "In our tests on 61 crystals, our DFT code and VASP agreed within 0.05 eV on a centre and 1 point on a share nine times in ten, but another choice of orbitals often changes a share by 10 to 60% of itself, and typically moves a centre by 0.1 eV, or by 0.3 for an early metal's d and 0.7 for a metal's p."}, "notes": ["Our DFT code projects the states on free atoms' orbitals, made orthogonal by Löwdin's method, and our own script averages over energy, so counts and shares are approximate.", "A shell's centre is the mean energy of the middle 80% of its filled states, over all its element's atoms, and its marks are the means around their 10% and 90% points. Its count includes its share of the bonds, so a formally empty shell has one too.", "Energies are from the Fermi level, and states are counted down to −12 eV, or −17 for Pu 6d, Sn 5s, Sn 5p and S 3p. A shell may have gaps between its marks, so its centre is a mean and needn't be a level. Weight in a distant band can pull a mark far out, and the centre too.", "In reality the 5f states of Pu are much changed by spin–orbit coupling and by correlation, which are left out, so their figures are only a rough guide.", "Densities of states are of both spins, and are converged to about 5%, except beside narrow peaks and in dips. Those at the Fermi level are averaged over about 0.1 eV, so beside a steep edge they take in its tail.", "The rest of the states lies in shells that aren't named, such as most elements' outer s, or in no orbital, as between the atoms. Most metals' empty p shells aren't projected on, so their neighbours' counts and shares take in part of that weight.", "The d shell of Pu is wide enough to take in part of the neighbours' states, so its weight in the filled states and at the Fermi level can be too high.", "These states are calculated without spin–orbit coupling, which would split Sn 5p.", "The remaining notes are on the crystal's structure and ground state.", "A partly filled 5f shell has several states in r²SCAN, and a calculation can end in one that is up to 0.1 eV per atom above the lowest, with another gap and another ranking of the magnetic orders.", "r²SCAN puts the filled 5f levels of plutonium too high and the empty ones too low, which can close a gap.", "r²SCAN can give a metal moments that are too large, or that the real one lacks, and can choose the wrong order."], "caution": "The crystal's structure or ground state is in some doubt; see the notes after the results.", "values": {"filled_shells": {"Pu 6d": {"electrons_per_atom": 2.1, "centre_eV": null, "lower_mark_eV": null, "upper_mark_eV": -1.7}, "Pu 5f": {"electrons_per_atom": 5.3, "centre_eV": -0.8, "lower_mark_eV": -2.4, "upper_mark_eV": -0.3}, "Sn 5s": {"electrons_per_atom": 1.6, "centre_eV": -5.92, "lower_mark_eV": -10.6, "upper_mark_eV": -0.3}, "Sn 5p": {"electrons_per_atom": 1.7, "centre_eV": null, "lower_mark_eV": null, "upper_mark_eV": -3.1}, "S 3p": {"electrons_per_atom": 4.7, "centre_eV": -2.98, "lower_mark_eV": -4.7, "upper_mark_eV": -1.9}}, "states_at_the_fermi_level_per_eV_per_atom": 0.29, "mean_states_per_eV_per_atom_in_ranges_from_the_fermi_level": {"−1.5 to 0 eV": 0.5, "−0.3 to 0 eV": 0.63, "0 to 0.3 eV": 0.37, "0 to 1.5 eV": 0.25}, "shares_at_the_fermi_level_percent": {"S 3p": 42, "Sn 5s": 27, "Pu 5f": 18, "Pu 6d": 8, "Sn 5p": 1, "the rest": 4}, "states_at_the_fermi_level_per_eV_per_atom_of_its_element": {"Pu 6d": 0.19, "Pu 5f": 0.42, "Sn 5s": 0.64, "Sn 5p": 0.021, "S 3p": 0.25}}, "structure": {"cell": {"a": 6.964, "b": 4.021, "c": 7.003, "beta": 109.2}, "sites": [["Na", "1a", 0, 0, 0], ["Na", "1f", 0, 0.5, 0.5], ["Pu", "1e", 0.5, 0.5, 0], ["Sn", "1g", 0.5, 0, 0.5], ["S", "2m", 0.271, 0, 0.7523], ["S", "2n", 0.2722, 0.5, 0.2574]], "relaxed_in": "r²SCAN", "starting_structure": "a calculated one from the Alexandria database"}, "ground_state": {"method": "r²SCAN", "program": "our DFT code", "energy_above_hull_meV_per_atom": 47, "magnetic_order": "antiferromagnetic"}, "notes_on_the_results": {"notes": ["Part of Pu 6d lies far down, among the s bands, which pull its lower mark down to −12.9 eV, and can pull its centre too, which comes out at −5.43 eV, so neither is given as a value.", "Part of Sn 5p lies far down, among the s bands, which pull its lower mark down to −12.9 eV, and can pull its centre too, which comes out at −5.53 eV, so neither is given as a value.", "Within 1.5 eV of the Fermi level the density of states, per eV and atom and averaged over about 0.1 eV, is highest (1.24) at −0.35 eV. It stays above half of that from −0.47 to −0.23 eV. Within 1.5 eV of the Fermi level it is lowest (0.000) at the upper end of that range.", "The remaining notes are on the crystal's structure and ground state.", "The ground state's moments on plutonium are the spins alone, without the orbital moments that spin–orbit coupling brings. The real moments on plutonium, and their order, may be quite different, or they may vanish.", "Spin–orbit coupling takes the ground state's density of states at the Fermi level from 0.29 to 0.69 per eV per atom. So large a change may come from a sharp peak, and is then unreliable."]}, "run_times": {"this_property": ["Our DFT code, r²SCAN single point with density of states (16 atoms, 6×6×6 k-mesh, 10×10×10 k-mesh for the density of states, spin-polarised): 2.4 min on 16 vCPUs (Intel Xeon)."]}}